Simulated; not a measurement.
{"formula": "LaRhTe", "space_group": "F-43m", "property": "lattice thermal conductivity", "of": {"temperature_K": 300}, "method": {"name": "the phonons' Boltzmann equation with three-phonon, four-phonon and isotope scattering, and wave-like tunnelling between branches, on forces from r²SCAN+rVV10", "program": "The DFT code, phono3py 4.13 and FourPhonon 1.3, with our own scripts for the force constants", "known_error": "In our tests near 300 K, some in PBEsol, crystals that were too anharmonic for this method or had imaginary modes came out at 0.3 to 4 times the measured value."}, "notes": ["The crystal is taken as perfectly ordered, and any mixing of its elements on one kind of site, as in a solid solution, would usually lower the conductivity, and greatly if their masses differ widely.", "Wavevectors q are in the reciprocal axes of the conventional cell.", "The values leave out spin–orbit coupling.", "The remaining notes are on the crystal's structure and ground state.", "Without spin–orbit coupling, a narrow gap in r²SCAN+rVV10 of a compound of Sb, Te, Hg or Tl can be too wide as well as too narrow."], "caution": "Some of these results are doubtful; see the notes after them.", "values": {"conductivity_W_per_m_K": null}, "structure": {"cell": {"a": 6.71}, "sites": [["La", "4a", 0, 0, 0], ["Rh", "4c", 0.25, 0.25, 0.25], ["Te", "4b", 0.5, 0.5, 0.5]], "relaxed_in": "r²SCAN+rVV10", "starting_structure": "a calculated one from the Alexandria database"}, "ground_state": {"method": "r²SCAN+rVV10", "program": "dft", "energy_above_hull_meV_per_atom": 40, "magnetic_order": "none"}, "notes_on_the_results": {"notes": ["The conductivity isn't settled, since at 300 K the calculated widths of its phonons are on average 8.1% of their frequencies, and we trust this perturbation theory only up to 8%. The fitted force constants give no imaginary phonon.", "The solution itself came to 1.19 W/(m K), as a mean over directions. That and the figures below may be far off, and count as no values. In our tests, crystals that were too anharmonic mostly came out at 0.4 to 0.9 times their measured conductivities, but CuI at 4 times. The force constants were fitted to the forces in 78 randomly displaced supercells, with Born charges found by perturbation theory with r²SCAN.", "The heat capacity is 1.61 MJ/(m³ K). In displacements as large as classical thermal motion's, the cubic forces are 18% of the harmonic ones. The strongest bonds set that figure, which says little of a loosely held atom. Over all the modes, most of which carry little heat, the phonons' widths are on average 8.1% of their frequencies. Four-phonon collisions make 18% of the scattering of those that carry the heat.", "Half of the heat is carried by phonons below 72 cm⁻¹, and nine tenths below 139, in a spectrum that reaches 173. Half is carried by free paths of over 3.4 nm, in modes that hold 4.4% of the heat capacity. Half is carried by phonons that are faster than 1.8 km/s, and half by those that live longer than 2.1 ps. These medians follow whichever modes still carry the heat, so more scattering can raise them.", "By frequency, in steps of 20 cm⁻¹ from zero, the shares of the heat are 7, 24, 14, 11, 13, 6, 15 and 8%, with 2% above 160. By branch, counted from the lowest at each wavevector, the first 6 carry 12, 18, 30, 5, 8 and 3%, and the other 3 together 24%.", "These are the 8 modes with the largest shares of the heat on this mesh of 4,913 wavevectors, each with its number of equivalent wavevectors, its frequency, speed and lifetime, and their joint share: branch 3 at q = (1/17, 1/17, 1/17), ×8, 20 cm⁻¹, 3.9 km/s, 17 ps, 4.2%; branch 3 at q = (2/17, 0, 0), ×6, 27 cm⁻¹, 4.5 km/s, 16 ps, 3.7%; branch 2 at q = (2/17, 2/17, 0), ×12, 22 cm⁻¹, 2.6 km/s, 25 ps, 3.0%; branch 3 at q = (3/17, 1/17, 1/17), ×24, 41 cm⁻¹, 4.1 km/s, 4.7 ps, 2.7%; branch 1 at q = (1/17, 1/17, 1/17), ×8, 12 cm⁻¹, 2.4 km/s, 29 ps, 2.6%; branch 2 at q = (1/17, 1/17, 1/17), ×8, 12 cm⁻¹, 2.4 km/s, 29 ps, 2.6%; branch 2 at q = (3/17, 1/17, 1/17), ×24, 20 cm⁻¹, 2.4 km/s, 8.4 ps, 1.7%; branch 2 at q = (3/17, 3/17, 1/17), ×24, 33 cm⁻¹, 2.4 km/s, 7.9 ps, 1.4%. The modes nearest Γ also stand for the longer waves that the mesh misses, so their shares, and those of the lowest frequencies, depend on the mesh. The four-phonon rates are sampled at random, so the lifetime and share of a mode that is scattered mostly that way can be far off.", "It would be 21% higher without four-phonon scattering, the same with one isotope of each element, and 1% lower by relaxation times, which treat every collision as resisting the flow. Tunnelling between modes gives 14% of it, or 0.17 W/(m K), which is left out of the shares of the heat above. Our own correction for the longest sound waves, which phono3py's mesh samples poorly, gives 6% of the conductivity. In grains of 100 nm, whose walls scatter every phonon, it is 1.06 W/(m K), or 89% as much. That includes 0.17 W/(m K) of tunnelling, which was calculated again with the walls' scattering added to the modes' widths. Of the heat in those grains, tunnelling aside, half is carried below 78 cm⁻¹ and nine tenths below 142, and the lowest three branches carry 56%. Tunnelling isn't calculated again for the mean values without four-phonon scattering and with one isotope of each element, but is held at 0.17 W/(m K).", "By the fitted force constants, the lowest optical mode at Γ is 89 cm⁻¹, with 68% of its kinetic energy on Rh and 28% on Te; and the lowest mode of the waves that double the cell, at X, is 60 cm⁻¹, moving the atoms mostly across the wavevector, with 67% of its kinetic energy on Rh, 19% on La and 14% on Te. A mode can be low because its atoms are heavy, so these shares needn't show which atom is held most loosely.", "At 300 K its phonons are strongly damped. Heat then also shifts their frequencies, which is left out, and can change the value by a third or more.", "A separate calculation of its harmonic spectrum, by frozen waves, found no imaginary mode at its own wavevectors.", "The remaining notes are on the crystal's structure and ground state.", "Another structure of this formula, one from Alexandria in space group P-6m2, lies 18 meV per atom below the crystal."]}, "run_times": {"this_property": ["Drawing of randomly displaced supercells: 1 s on 4 vCPUs (AMD EPYC).", "r²SCAN+rVV10 single point, 42 runs: from 8 s (30 atoms, 9 k-points) to 45 s (30 atoms, 30 k-points) on 16 vCPUs, summing to 9.5 min.", "r²SCAN+rVV10 single point, 40 runs: from 16 s (18 atoms, 12 k-points) to 43 s (24 atoms, 12 k-points) on 4 vCPUs, summing to 18 min.", "r²SCAN DFPT permittivity and Born charges with their ground state (3 atoms, 7×7×7 k-mesh, further k-points of its own for the field's response): 19 s on 4 vCPUs (AMD EPYC).", "phono3py and FourPhonon, phonon Boltzmann transport with three-phonon scattering and randomly sampled four-phonon processes, after a fit of force constants to given forces (3 atoms, 4,913 three-phonon q-points): 1.9 min on 16 vCPUs (AMD EPYC).", "Together these used 4.3 vCPU-hours."]}}